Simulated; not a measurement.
{"formula": "Y3Co6Al2", "space_group": "Im-3m", "property": "Bader charges", "method": {"name": "r²SCAN, with Bader's analysis of the density", "program": "our DFT code", "known_error": "In our tests on over 100 crystals, our DFT code's and VASP's mean charges of an element differed by 0.01 e in the median, and by about 0.3 e at most, in perchlorates, where our DFT code's match a calculation with all the electrons."}, "notes": ["A Bader charge is not an oxidation state: in a salt it's usually smaller, and in an alloy it also counts how the atoms share the space.", "Our own script averages the atoms' charges, and gives any maximum of the density on a bond between two like atoms of a non-metal or metalloid to those atoms.", "Electrons between the atoms, as in an electride, count as an atom's unless the density has a maximum there.", "The remaining notes are on the crystal's structure and ground state.", "r²SCAN puts the magnetic metals Cr, Fe and Co too low in energy beside many of their compounds, so one that has been made can seem unstable, most of all where that element is among its competing phases.", "r²SCAN can give a metal moments that are too large, or that the real one lacks, and can choose the wrong order."], "structure": {"cell": {"a": 8.911}, "sites": [["Y", "12e", 0.2885, 0, 0], ["Co", "24h", 0, 0.3374, 0.3374], ["Al", "8c", 0.25, 0.25, 0.25]], "relaxed_in": "r²SCAN", "starting_structure": "a guess, made by putting other elements into another crystal's structure, and relaxing or resizing it with learned potentials"}, "values": {"mean_charges_e": {"Y": 1.44, "Co": -1.01, "Al": 0.97}, "mean_basin_volumes_Å3": {"Y": 16.3, "Co": 16.9, "Al": 12.0}, "electrons_outside_the_atoms_per_formula_unit": 0.22}, "ground_state": {"method": "r²SCAN", "program": "our DFT code", "energy_above_hull_meV_per_atom": 26, "magnetic_order": "ferromagnetic"}, "notes_on_the_results": {"notes": ["The density has maxima away from the nuclei, whose 0.22 electrons per formula unit belong to no atom."]}, "run_times": {"this_property": ["Our DFT code, r²SCAN single point with Bader charges (22 atoms, 7×7×7 k-mesh, spin-polarised): 63 s on 16 vCPUs (Intel Xeon)."]}}